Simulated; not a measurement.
{"step": "SiICH3* → SiCH3* + I*", "face": "TiSi(210)", "about": "Part of a network of reactions for the thermal atomic layer deposition of TiSi on itself. The slab was cut from the crystal at rev-vdW-DF2's lattice (a = 6.520, b = 3.632, c = 4.994 Å), and is 8.2 Å thick, with its lowest 56% of atoms held and Si outermost. In rev-vdW-DF2 it had the lowest surface energy of 38 endings of 9 low-index faces that aren't polar, each in its smallest cell, at chemical potentials midway between those of the film's equilibria with its two neighbouring solids. In rev-vdW-DF2's tests of this slab with Cl, CO and an adatom, a finer k-mesh than the energies' moved an energy of adsorption by up to 0.005 eV (0.3%), a wider cell (where the site was the same) by 0.006 eV (0.4%), and more held layers by 0.03 eV (1.6%), where the percentages are of those energies' mean size.", "method": "Plane-wave PAW DFT in our DFT code. rev-vdW-DF2 made the structures and vibrations, from starts that learned potentials proposed, and r²SCAN+rVV10, optB88-vdW and RPBE are single points on those structures. optB88-vdW is close kin to rev-vdW-DF2, so their agreement shows little, and RPBE has no dispersion, so it binds large fragments too weakly. A star marks what is adsorbed. Each fragment is alone in its cell on a clean face, where a film that grows is crowded and rough. Energies are electronic, with no zero-point energy unless they say so. The slab is Ti32Si32, with its lowest 36 atoms held, in a cell of 0.97 nm² by 25 Å, with a dipole correction. Its k-mesh is 2×2 shifted for structures and 3×3 shifted for energies, which are extrapolated from a Gaussian smearing of 0.2 eV. Each energy had a search for lower electronic states. rev-vdW-DF2's also tested for a magnet, and the other methods have spin only where it found one. Wavenumbers are with the slab held still, so by the reduced mass the stretch of a bond to one of its atoms is too low, by up to about half where that atom is much the lighter. Reactants and products are each at their lowest found, and apart, from runs that aren't among those timed here. Atoms count as bonded within 1.22 times the sum of their covalent radii plus 0.1 Å, and hollows of different stacking aren't told apart.", "search": "The learned potential PET-MAD began 18 scans and 40 guesses with the bonds half made, and refined the lowest, which it also tried at 24 other places. Another learned potential climbed from 32 copies of the lowest tops. DFT tried 3 of the lowest paths, and a lower one may exist. Moves between sites and conformers are taken to be faster than the step. One calculator jumped between all these structures, which is the likely cause of any warning on its trajectory's energy.", "known_errors": ["Against 15 barriers of small molecules on Ru, Rh, Ir and NiAl, derived from measurements (three are those of functionals that match molecular beams, one of them RPBE), the mean absolute error was 0.41 eV (46% of the mean size) in rev-vdW-DF2, 0.50 (55%) in r²SCAN+rVV10, 0.35 (39%) in optB88-vdW and 0.16 (18%) in RPBE. On average rev-vdW-DF2 put the 7 from the gas 0.56 eV (77%) too low, the 5 splittings on the surface 0.29 eV (31%) too low and the 3 recombinations 0.28 eV (22%) too high. In rev-vdW-DF2, 29 differences between them of over 0.2 eV (0.87 on average) were 58% off, and 86% had the right sign. So rev-vdW-DF2 missed our pass mark (0.2 eV and 25%, with differences under 50% off and 85% right in sign). RPBE met it. Trends between faces are barely tested. No measured case had a halogen, a precursor or a large ligand, or was on Mo or a silicide.", "A random 162 steps were searched again on PET-MAD alone, about three times as hard and from another seed. In rev-vdW-DF2 its top was over 0.1 eV lower (about 14% of a typical barrier) in 24, and that much higher in 11. Only 10 of the lower ones were converged saddles that lead to the products, and those were at most 0.5 eV lower.", "As a test of the program alone, VASP made r²SCAN+rVV10 single points on the same structures for 1099 steps of smaller fragments without spin. Its barriers differed from our DFT code's by a mean 0.004 eV (0.6% of their mean size), and by at most 0.03."], "outcome": "The top is a saddle that was converged on DFT's forces, with a negative curvature along its mode. DFT relaxations from its two sides gave the structures before and after it. Those could stop at 0.05 eV/Å, so either may be a shelf and no true minimum.", "top_above_the_reactants_eV": {"rev-vdW-DF2": 0.17, "r²SCAN+rVV10": 0.18, "optB88-vdW": 0.15, "RPBE": 0.17, "range": "0.03 eV, 18% of their mean size (0.03 eV without RPBE)"}, "reaction_energy_eV": {"rev-vdW-DF2": 0.13, "r²SCAN+rVV10": 0.2, "optB88-vdW": 0.18, "RPBE": 0.38, "range": "0.25 eV, 112% of their mean size (0.07 eV without RPBE)", "signs": "agree"}, "rates": {"about": "By transition-state theory, at kT/h over the highest in free energy of the top and the two sides, with no tunnelling, diffusion or count of equivalent paths. Where two fragments meet, a constant is per site, and is to be multiplied by both coverages. The adsorbate's atoms vibrate harmonically on a rigid slab, with imaginary modes and those under 50 cm⁻¹ raised to that, which understates the entropy of what is loosely bound.", "°C": [200, 300, 400], "forward": {"rev-vdW-DF2_zero_point_change_to_the_top_eV": -0.01, "rev-vdW-DF2_prefactor_over_the_top_at_300_°C_per_s": "4.1e+12", "log10_rate_constant_per_s": {"rev-vdW-DF2": [10.9, 11.2, 11.4], "r²SCAN+rVV10": [10.7, 11.1, 11.3], "optB88-vdW": [11.0, 11.3, 11.6], "RPBE": [8.8, 9.5, 10.1], "range": [2.2, 1.8, 1.5], "range_without_RPBE": [0.3, 0.2, 0.3]}}, "backward": {"rev-vdW-DF2_zero_point_change_to_the_top_eV": 0.01, "rev-vdW-DF2_prefactor_over_the_top_at_300_°C_per_s": "8.7e+12", "log10_rate_constant_per_s": {"rev-vdW-DF2": [12.4, 12.5, 12.6], "r²SCAN+rVV10": [13.0, 13.0, 13.1], "optB88-vdW": [13.0, 13.1, 13.1], "RPBE": [13.0, 13.1, 13.1], "range": [0.6, 0.6, 0.5], "range_without_RPBE": [0.6, 0.6, 0.5]}}}, "in_rev-vdW-DF2": {"apart": {"SiICH3*": "Si to 1 Si and 2 Ti; I to 1 Ti", "SiCH3*": "C to 1 Ti; H to 1 Ti; Si to 2 Si and 2 Ti", "I*": "I to 2 Ti"}, "along_the_path": {"before": {"eV_against_the_top_on_the_structures_mesh": -0.04, "parting_Si5–I6_Å": 2.74, "bonded": "Si to 1 Si and 1 Ti; I to 1 Ti"}, "top": {"eV_against_the_top_on_the_structures_mesh": 0.0, "parting_Si5–I6_Å": 3.21, "bonded": "Si to 1 Si and 1 Ti; I to 1 Ti"}, "after": {"eV_against_the_top_on_the_structures_mesh": -0.01, "parting_Si5–I6_Å": 3.58, "bonded": "Si to 1 Si and 2 Ti; I to 1 Ti"}}, "at_the_top": {"bonds_to_the_slab_Å": {"Si5–Si(s)": [2.35], "Si5–Ti(s)": [2.4], "I6–Ti(s)": [2.74]}, "own_bonds_Å": {"C1–H2": 1.1, "C1–H3": 1.1, "C1–H4": 1.1, "C1–Si5": 1.89}, "bader_charge_e": -0.51, "bader_charges_e": {"C1": -0.72, "H2": 0.03, "H3": 0.05, "H4": 0.04, "Si5": 0.59, "I6": -0.49}, "work_function_eV": {"clean": 4.59, "with_it": 4.52}, "d_band_centre_of_the_bonded_atoms_when_clean_eV": 1.05, "largest_move_of_a_slab_atom_Å": 0.26, "wavenumbers_cm-1": "27i 33 60 76 110 133 152 209 262 678 736 741 1213 1382 1393 2934 3010 3047", "structure_Å": "C1 0.00 0.00 3.14; H2 0.76 0.80 3.09; H3 0.47 -0.93 3.47; H4 -0.76 0.29 3.88; Si5 -0.79 -0.17 1.44; I6 -2.21 -2.81 2.58; Ti(s) -1.44 0.37 -0.81; Si(s) 0.24 -1.64 -0.08; Ti(s) -2.05 -2.75 -0.16"}}, "notes": ["In RPBE the top lies below the reactants or the products, so the barrier is only the rise to the higher of those."], "run_times": ["a search for a fragment's poses with the learned potential PET-MAD (70 atoms): 327 s on 16 vCPUs (AMD EPYC).", "a search for a step's saddles with the learned potential PET-MAD (70 atoms): 563 s on 16 vCPUs (AMD EPYC).", "rev-vdW-DF2 search for a saddle and its ends in our DFT code, with the learned potential PET-MAD choosing the steps (70 atoms): 323 s on 16 vCPUs (AMD EPYC).", "rev-vdW-DF2 relaxation of a slab in our DFT code (64 atoms): 52 s on 16 vCPUs (Intel Xeon).", "rev-vdW-DF2 single point on a slab in our DFT code, with a search for lower electronic states, 3 runs (64 to 70 atoms): 60 to 421 s each on 16 vCPUs (AMD EPYC, Intel Xeon).", "r²SCAN+rVV10 single point on a slab in our DFT code, with a search for lower electronic states, 2 runs (64 to 70 atoms): 130 to 346 s each on 16 vCPUs (AMD EPYC, Intel Xeon).", "optB88-vdW single point on a slab in our DFT code, with a search for lower electronic states, 2 runs (64 to 70 atoms): 39 to 72 s each on 16 vCPUs (AMD EPYC, Intel Xeon).", "RPBE single point on a slab in our DFT code, with a search for lower electronic states, 2 runs (64 to 70 atoms): 32 to 67 s each on 16 vCPUs (Intel Xeon).", "searches for saddles and their ends with a learned potential, and not DFT (70 atoms): 21 s on one shared H100.", "rev-vdW-DF2 force constants of an adsorbate by finite differences in our DFT code (70 atoms): 549 s on 16 vCPUs (AMD EPYC)."]}